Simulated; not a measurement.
{"formula": "Ce5Ga3", "space_group": "I4/mcm", "property": "a calculation that gave no result", "of": {"calculation": "magnetocrystalline anisotropy", "settings": {"functional": "r2SCAN", "self-consistent": false}}, "method": {"name": "magnetocrystalline anisotropy, for the crystal as relaxed in r²SCAN", "program": "dft"}, "notes": ["The remaining notes are on the crystal's structure and ground state.", "A real form can lie above another if it is made at high pressure or temperature. DFT can also misrank two forms, as r²SCAN puts rutile above anatase, and hcp Co above bcc.", "r²SCAN leaves the 4f electron of trivalent Ce at the Fermi level, which can make an insulator a metal. A partly filled 4f shell has several states in r²SCAN, and a calculation can end in one that is up to 0.1 eV per atom above the lowest.", "r²SCAN can give a metal moments that are too large, or that the real one lacks, and can choose the wrong order."], "caution": "The crystal's structure or ground state is in some doubt; see the notes after the results.", "structure": {"cell": {"a": 12.078, "c": 5.796}, "sites": [["Ce", "4b", 0, 0.5, 0.25], ["Ce", "16k", 0.09, 0.2203, 0], ["Ga", "4a", 0, 0, 0.25], ["Ga", "8h", 0.1582, 0.6582, 0]], "relaxed_in": "r²SCAN", "starting_structure": "a measured one from the Crystallography Open Database"}, "ground_state": {"method": "r²SCAN", "program": "dft", "energy_above_hull_meV_per_atom": 40, "magnetic_order": "ferromagnetic", "kind_of_order_is_decided_in_this_method": false}, "notes_on_the_results": {"notes": ["The anisotropy is not settled, since the spins' response to spin–orbit coupling could not be solved.", "The remaining notes are on the crystal's structure and ground state.", "Another structure of this formula, one built by analogy with a form of Sm₅Ga₃, in space group I4/mcm too but with its atoms arranged differently, lies 19 meV per atom below the crystal.", "The magnetic order is undecided, since the lowest states are too close to rank with confidence.", "The magnetic order is in doubt, since the runs that ranked the orders may have filled the orbitals differently."]}, "run_times": {"this_calculation": ["r²SCAN single point with force-theorem magnetic anisotropy, stopped by an error (16 atoms, 81 k-points, spin-polarised): 74 s on 16 vCPUs (AMD EPYC)."]}}